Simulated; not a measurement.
{"formula": "PtAg3Zn4", "space_group": "P4/mmm", "property": "relaxed structure and formation energy", "method": {"name": "r²SCAN", "program": "dft", "known_error": "On alloys and other crystals with few anions or none in our tests, it missed measured formation enthalpies by 0.05 eV per atom and volumes by 1.5% on average. Its competing phases and elements may have used any of our builds. Put on one zero, their energies agreed within 0.13 meV per atom in nine of ten, but about one magnetic run in fifty ended in another state."}, "notes": ["A learned potential took the relaxation's first steps, and DFT finished it. No distortion of lower symmetry was looked for, except any that an order of spins or orbitals brings, so the crystal may be unstable against one.", "The values with spin–orbit coupling rest on a further run, with no atom moved. All the others leave it out.", "The hull is built from a list of measured and predicted phases of these elements, in the same method. Most of those were relaxed by a learned potential and then loosely by DFT, which in a few left the potential's cell as it was.", "In our tests the cohesive energies of 22 transition metals missed by 0.4 eV per atom on average, and a compound carries its elements' errors in proportion.", "The states at the Fermi level are averaged over about 0.1 eV.", "A label such as Ag1 counts that element's sites, in the structure's order.", "The formation energy is relative to fcc Pt, fcc Ag and hcp Zn.", "Our list of phases has no other structure of this formula, so none was compared."], "values": {"formation_energy_eV_per_atom": -0.178, "energy_above_hull_meV_per_atom": 57, "cohesive_energy_eV_per_atom": 2.7, "band_gap_eV": 0.0, "states_at_fermi_level_per_eV_per_atom": 0.24, "unenhanced_sommerfeld_coefficient_mJ_per_K2_per_mol_of_atoms": 0.56, "density_g_per_cm3": 10.66, "volume_Å3_per_atom": 15.19, "magnetic_order": "none", "formation_energy_with_spin_orbit_eV_per_atom": -0.171, "band_gap_with_spin_orbit_eV": 0.0, "states_at_fermi_level_with_spin_orbit_per_eV_per_atom": 0.24, "dimensions_of_bonding": 3, "is_polar": false, "nearest_neighbours_Å": {"Pt–Zn": 2.65, "Ag–Zn": 2.75}, "neighbours": {"Pt": "8 Zn at 2.65 Å and 4 Pt at 2.89 Å [cuboctahedron]", "Ag1": "8 Zn at 2.75 Å and 4 Ag at 2.89 Å [cuboctahedron]", "Ag2": "8 Zn (4 at 2.76 and 4 at 2.78 Å) and 4 Ag at 2.89 Å [cuboctahedron]", "Zn1": "4 Pt at 2.65 Å, 4 Ag at 2.78 Å and 4 Zn at 2.89 Å [cuboctahedron]", "Zn2": "8 Ag (4 at 2.75 and 4 at 2.76 Å) and 4 Zn at 2.89 Å [cuboctahedron]"}, "shortest_distances_of_other_pairs_Å": {"Pt–Ag": 3.58}, "lowest_mixture_of_other_formulas": [{"formula": "PtZn3", "space_group": "I4/mmm", "share_of_atoms": 0.5, "formation_energy_eV_per_atom": -0.441, "structure_is_from": "the Materials Project"}, {"formula": "Ag2Zn", "space_group": "P-62m", "share_of_atoms": 0.375, "formation_energy_eV_per_atom": -0.038, "structure_is_from": "Alexandria"}, {"formula": "Ag", "share_of_atoms": 0.125}], "energy_above_that_mixture_meV_per_atom": 57}, "structure": {"cell": {"a": 2.89, "c": 14.555}, "sites": [["Pt", "1a", 0, 0, 0], ["Ag", "1b", 0, 0, 0.5], ["Ag", "2g", 0, 0, 0.2459], ["Zn", "2h", 0.5, 0.5, 0.116], ["Zn", "2h", 0.5, 0.5, 0.3732]], "relaxed_in": "r²SCAN", "before_relaxation": {"source": "a calculated one from the Alexandria database", "space_group": "P4/mmm", "cell": {"a": 2.869, "c": 15.424}, "sites": [["Pt", "1a", 0, 0, 0], ["Ag", "1b", 0, 0, 0.5], ["Ag", "2g", 0, 0, 0.2439], ["Zn", "2h", 0.5, 0.5, 0.1139], ["Zn", "2h", 0.5, 0.5, 0.372]]}}, "notes_on_the_results": {"notes": ["No lower state came from starting with parallel or opposed spins."]}, "run_times": {"relaxation_and_ground_state": ["The learned potential PET-MAD, first guess at the structure, which DFT may not use (8 atoms): 12 s on 4 vCPUs (AMD EPYC).", "r²SCAN single point, 9 runs: from 8 s (8 atoms, 288 k-points, light settings) to 48 s (16 atoms, 144 k-points, spin-polarised, light settings) on 4 vCPUs (Intel Xeon), summing to 4.0 min.", "r²SCAN single point (16 atoms, 144 k-points, spin-polarised, light settings): 10 s on 16 vCPUs (Intel Xeon).", "r²SCAN relaxation (8 atoms, 324 k-points, 4 steps): 17 s on 4 vCPUs (Intel Xeon).", "r²SCAN relaxation (8 atoms, 864 k-points, 6 steps): 14 s on 16 vCPUs (Intel Xeon).", "r²SCAN single point with band energies (8 atoms, 392 k-points, bands at 198 k-points): 40 s on 4 vCPUs (Intel Xeon).", "r²SCAN single point with density of states (8 atoms, 162 k-points, 1,296-point k-mesh for the density of states): 17 s on 4 vCPUs (Intel Xeon).", "r²SCAN+SOC single point with density of states (8 atoms, 162 k-points, 1,296-point k-mesh for the density of states): 15 s on 16 vCPUs (Intel Xeon).", "Together these used 32 vCPU-minutes."]}}